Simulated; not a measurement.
{"formula": "Ba3Al3As5", "space_group": "R-3c", "property": "point defect", "of": {"defect": "As vacancy", "site": ["As", "18e", 0.6306, 0, 0.25]}, "method": {"name": "DD-RSH-CAM supercell at one k-point, with the atoms held where r²SCAN+rVV10 left them after a search in PBEsol, and corrected for its size", "program": "VASP 6.6.1, with our DFT code for the band gap and the permittivities, and pydefect 0.10.1 for the correction", "known_error": "Seven anion vacancies' levels were 0.2 eV from measured ones on average."}, "notes": ["The remaining notes are on the crystal's structure and ground state.", "The gap in r²SCAN+rVV10 is typically 20 to 30% too narrow, by our tests."], "caution": "Some of these results are doubtful; see the notes after them.", "structure": {"cell": {"a": 14.969, "c": 29.713}, "sites": [["Ba", "6a", 0, 0, 0.25], ["Ba", "12c", 0, 0, 0.1017], ["Ba", "36f", 0.0243, 0.472, 0.3272], ["Al", "18e", 0.271, 0, 0.25], ["Al", "36f", 0.0315, 0.4767, 0.0489], ["As", "18e", 0.6306, 0, 0.25], ["As", "36f", 0.0393, 0.2237, 0.9313], ["As", "36f", 0.0633, 0.1988, 0.3117]], "relaxed_in": "r²SCAN+rVV10", "starting_structure": "a measured one from the Crystallography Open Database"}, "values": {"host_band_gap_eV": 2.1, "stable_charges": [3, 1, 0, -1], "further_charges_may_be_stable": true, "transition_levels": [{"charges": "+3/+1", "above_valence_band_eV": 0.21, "below_conduction_band_eV": 1.89}, {"charges": "+1/0", "above_valence_band_eV": 1.52, "below_conduction_band_eV": 0.57}, {"charges": "0/-1", "above_valence_band_eV": 1.63, "below_conduction_band_eV": 0.46}]}, "ground_state": {"method": "r²SCAN+rVV10", "program": "our DFT code", "energy_above_hull_meV_per_atom": 0, "magnetic_order": "none"}, "notes_on_the_results": {"notes": ["Charges from +3 to −1 were calculated, in a supercell of 66 atoms whose images lie 13.1 Å apart. There, at one mean-value k-point, away from Γ, VASP relaxed 15 defect structures with PBEsol, and then, with r²SCAN+rVV10, the best at each charge that the defect held. A relaxation stops, often at its first step in the second functional, once it is predicted to gain under 4 meV more in the first or 8 meV in the second, and that gain is counted. One that runs out of steps may have up to 50 meV left. The size correction (after Kumagai and Oba) uses a static permittivity of 16.1. Of three sites it is on the one that is lowest at a charge of +3, by 0.18 and 0.88 eV in PBEsol. Its other charges were started only there, and on another site its levels may differ.", "VASP then ran DD-RSH-CAM on five of the defect's structures and on the perfect cell, with the atoms held. Those are the states that were stable in r²SCAN or might become so, and the hybrid hasn't tested any other charge. The valence-band top is the perfect cell's highest level, moved by r²SCAN's step from its k-point to the true top, and the gap of 2.1 eV is DD-RSH-CAM's by our DFT code. DD-RSH-CAM's share of exact exchange falls from 100% at short range to 12% at long range, which is the inverse of the crystal's electronic permittivity, and is half way between at 0.4 Å.", "As the Fermi level rises through the gap, the defect's charge seems to go from +3 to +1, then 0, then −1. (+3/+1) lies 0.21 eV above the valence-band top and 1.89 eV below the conduction-band bottom. It takes more than one electron at once, but there the charge +2 lies 0.04 eV higher, so near that a negative U isn't shown. (+1/0) lies 1.52 eV above the valence-band top and 0.57 eV below the conduction-band bottom. (0/−1) lies 1.63 eV above the valence-band top and 0.46 eV below the conduction-band bottom.", "Counting from the valence-band top, the study from r²SCAN+rVV10's energies, in HSE06's gap of 1.9 eV, has (+3/+2) at 0.03 eV; (+2/+1) at 0.05 eV; (+1/0) at 1.37 eV; (0/−1) at 1.55 eV. That puts (+3/+2) 1.92 eV, (+2/+1) 1.90 eV, (+1/0) 0.58 eV and (0/−1) 0.40 eV below HSE06's conduction-band bottom.", "At a charge of +3, its 2 nearest Al (at first 2.41 Å away) move about 0.4 Å outwards. At a charge of +1, its 2 nearest Al (at first 2.41 Å away) move about 0.35 Å inwards. At a charge of 0, with one unpaired electron and 63% of the atoms' spin on two Al and two As, its 2 nearest Al (at first 2.41 Å away) move about 0.4 Å inwards. At a charge of −1, its 2 nearest Al (at first 2.41 Å away) move by 0.3 to 0.6 Å inwards.", "That near the valence-band top, and at so high a charge, (+3/+1) may not lie in the gap at all, given the error of the correction for the cell's size.", "The study in r²SCAN has these doubts, which the hybrid hasn't tested. With the Fermi level at the conduction-band bottom, Al on As's site and a distant vacancy of Al together cost 2.0 eV less, so there this vacancy may turn into such a pair. A separate search, for the crystal's doping limits, found this defect lower, with a formation energy at the valence-band top of 5.03 eV at a charge of −2, 6.75 eV at −3 and 8.66 eV at −4, though perhaps on another site. So a stable charge or a level may be missing or wrong here.", "The charge 0 is stable by only 0.05 eV, which is within this method's error, so it may not be stable at all."]}, "run_times": {"this_property": ["Our DFT code, r²SCAN DFPT permittivity and Born charges with their ground state (66 atoms, 2×2×2 k-mesh, further k-points of its own for the field's response): 2.9 min on 16 vCPUs (AMD EPYC).", "Our DFT code, RPA@r²SCAN dielectric matrix at one q-point with its ground state (66 atoms, 1 k-point, 8,018 empty bands, 100 eV screening cutoff): 79 min on 16 vCPUs (AMD EPYC).", "Our DFT code, DD-RSH-CAM single point (66 atoms, 4 k-points): 14 min on 32 vCPUs (AMD EPYC).", "Our DFT code, r²SCAN single point, 2 runs (66 atoms): 17 s (9 k-points) and 25 s (3×3×3 k-mesh) on 16 vCPUs (AMD EPYC).", "Our DFT code, r²SCAN single point with band energies, 3 runs (66 atoms): from 31 s (16 k-points, bands at 4 k-points) to 75 s (9 k-points, bands at 25 k-points) on 16 vCPUs (AMD EPYC), summing to 2.9 min.", "Our DFT code, HSE06 single point (66 atoms, 4 k-points): 9.6 min on 32 vCPUs (AMD EPYC).", "Our DFT code, r²SCAN DFPT Γ-point phonons, permittivity and Born charges with their ground state (66 atoms, 2×2×2 k-mesh, further k-points of its own for the field's response): 7.6 min on 16 vCPUs (AMD EPYC).", "pydefect, finite-size charge corrections, 20 runs: 2 to 4 s each on 4 vCPUs (Intel Xeon), summing to 63 s.", "Its runs, timed or not, include those on the perfect crystal, and the semilocal search for the defect's structures."]}}